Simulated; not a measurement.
{"formula": "InAl2F9", "space_group": "P321", "property": "refractive index and optical absorption", "method": {"name": "r²SCAN by independent particles, moved to HSE06's gap, without excitons, local fields, phonons or spin–orbit coupling", "program": "dft", "known_error": "In our tests on 54 crystals with direct gaps over 1.2 eV, it missed the refractive index measured below the gap by 3% on average, while Abbe numbers were about a quarter too high, and absorption near the edge was often only half the measured."}, "notes": ["The onsets rest on HSE06's gap, which is too narrow in such halides, and leave out excitons, which lower a real edge and so take back part of that error. In our tests on five, that gap lay from 1.5 eV under the measured edge of absorption to 0.3 above it.", "Coordinates of k are in the reciprocal axes of the conventional cell.", "The remaining notes are on the crystal's structure and ground state.", "The gap of a halide in r²SCAN is typically 25 to 35% too narrow, by our tests."], "structure": {"cell": {"a": 5, "c": 6.775}, "sites": [["In", "1a", 0, 0, 0], ["Al", "2d", "1/3", "2/3", 0.351], ["F", "3f", 0.5864, 0, 0.5], ["F", "6g", 0.0761, 0.352, 0.1933]], "relaxed_in": "r²SCAN", "starting_structure": "a calculated one, made by putting other elements into a structure from the Materials Project or the Crystallography Open Database and relaxing it with the learned potential PET-OMat"}, "values": {"refractive_index_at_long_wavelengths": 1.4, "electronic_permittivity": 1.96, "refractive_index_at_589_nm": 1.41, "refractive_index_at_589_nm_by_polarisation": {"across c": 1.4, "along c": 1.41}, "birefringence_at_long_wavelengths": 0.011, "birefringence_at_589_nm": 0.011, "abbe_number": 110, "onset_of_direct_absorption_at_1_per_μm_eV": 8.1, "onset_above_band_gap_eV": 0.24, "onset_of_direct_absorption_at_10_per_μm_eV": 8.57, "direct_absorption_at_589_nm_per_μm": 0, "efficiency_of_an_ideal_solar_cell_0.5_μm_thick_by_direct_absorption_percent": 0.0}, "ground_state": {"method": "r²SCAN", "program": "dft", "energy_above_hull_meV_per_atom": 28, "magnetic_order": "none"}, "notes_on_the_results": {"notes": ["Every transition is moved up by 1.51 eV, which makes the least direct gap 8.01 eV, as in HSE06. The band gap in HSE06 is 7.85 eV, and without phonons nothing is absorbed between the two.", "The transition across r²SCAN's least direct gap, at a point near k = (0, 0, 0.06), is weak: its Kane energy 2|p|²/m is 0.34 eV, as a mean over polarisations (0.51 across c and 0.00 along c). That is summed over the 2 transitions within about 0.03 eV of the lowest. The first transition at that point whose mean Kane energy is 1 eV or more lies 0.39 eV higher.", "Some polarisation reaches 1 per μm at 8.05 eV, and at 8.38 eV all of them do, a spread of 0.33 eV. By axis, it is first reached at 8.05 eV across c and 8.38 eV along c.", "Up to 15 eV, the mean ε₂, smoothed, has peaks of 0.96 at 9.5 eV and 1.2 at 12.9 eV."]}, "run_times": {"this_property": ["HSE06 single point with band energies (12 atoms, 36 k-points, bands at 5 k-points): 13 s on 16 vCPUs (Intel Xeon Platinum 8488C).", "r²SCAN single point with independent-particle optics, 2 runs (12 atoms, 144 k-points): 10 s (1 k-point for the optics, 26 empty bands) and 2.1 min (38 empty bands) on 4 vCPUs (AMD EPYC).", "Together these used 13 vCPU-minutes."]}}